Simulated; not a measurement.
{"material": "amorphous Ti₀.₇Hf₀.₃O₂ on InSb", "family": "amorphous insulators on silicon, germanium and other cubic channels", "design": {"channel": "InSb", "host": "Ti", "guest": "Hf", "share": 0.3, "nitrogen": 0}, "what": "one periodic stack of amorphous Ti₀.₇Hf₀.₃O₂ and InSb(001), with two interfaces", "formula": "Hf18In48Ti42O132Sb40", "method": "A stack is periodic, with two abrupt interfaces on InSb(001), and has no native oxide, interlayer, hydrogen or fixed charge. Both of the channel's faces end in In. The insulator has just enough extra anions to take the electrons of the faces' cut bonds. The insulator was melted and quenched between the faces by the learned potential PET-MAD, with every mass set to 25 u, under restraints that keep the channel whole, its back bonds free of anions, the anions apart and the film unpolarised. Then r²SCAN relaxed it for up to about eight steps at one k-point, with the channel's inner planes held, and lined up the two sides by the potentials at their atoms. The insulator's edges are medians over 6 cells of the glass alone, which PET-MAD quenched and r²SCAN relaxed. They are from PBE0 with 1/ε∞ of exact exchange, in one snapshot of PET-MAD's zero-point and 300 K vibrations. The channel's edges are HSE06's at r²SCAN's lattice, with the valence edge raised as spin–orbit coupling raises r²SCAN's. The code is our DFT code, but for the channel's lattice and spin–orbit shift and the glass's ε∞, which are VASP's.", "check_against_measurements": {"summary": "This method failed its check, against internal photoemission from one group on 12 channels and photoemission from seven groups on silicon. Between channels, a change in the insulator's conduction edge over the channel's valence edge was 0.68 eV off (root mean square), where 0.5 was allowed and predicting no change gives 0.70. A change of insulator was 0.69 eV off for electrons, against 0.64, and 0.87 for holes, against 0.92. Without silica, both were about twice as far off as predicting no change. Against internal photoemission, the conduction edges of insulators other than silica lay 0.5 eV too low on silicon, on average, and 0.5 eV too high on germanium. Barriers for holes were 0.7 eV too high on average, and Al₂O₃'s and HfO₂'s on silicon 0.9 to 2.3 eV too high. Nine of the alloy channels weren't compared, SiGe among them. The channel's gap, which the barrier for electrons subtracts, is unchecked, as are the density, the permittivity and the bonds.", "properties": {}}, "caveats": ["The potential feels no long-range field, and it sets where the ions near the interface end up, and so the interface's dipole. Melting eight pairs again in r²SCAN moved their mean barriers by up to 0.7 eV, and the standard errors leave that out.", "A stack has a gap if r²SCAN gives it over 0.3 eV at its one k-point. The others are averaged in, and the mean is unsound if they are the majority.", "By our own rule, a cell is partly crystallised if its cations' strongest Bragg peak is over half a perfect crystal's. Glassy ones have 0.15 to 0.4 of it, and some lie between.", "The hybrid's gaps of these glasses can miss those of real films by about 2 eV either way. Silica's is 9.9 eV against a measured 8.9 (Afanas'ev and Stesmans, 2000)."], "caution": "Some of these results are doubtful; see the notes after them.", "this_stack": {"electron_barrier_ev": 1.9, "hole_barrier_ev": 3.0, "r2scan_gap_at_one_k_point_ev": 1.009}, "mean_of_all_stacks": {"electron_barrier_ev": 1.978, "hole_barrier_ev": 2.922, "percent_with_a_gap": 100.0}, "partly_crystallised": false, "strongest_bragg_peak_of_the_cations": 0.219, "mean_atom_of_the_channel_faces": {"bonds_to_insulator_anions": 2.562, "bonds_to_insulator_cations": 0.375, "bonds_along_the_face": 0.0, "share_with_under_four_bonds": 0.0}, "largest_force_left_ev_angstrom": 0.2, "quench_ps": 14.7, "structure_from_learned_potential": {"lattice_angstrom": [[13.113, 0.0, 0.0], [0.0, 13.113, 0.0], [0.0, 0.0, 33.303]], "sites_fractional": [["In", 0.0317, 0.0202, 0.5212], ["In", 0.2049, 0.2601, 0.5218], ["In", 0.0044, 0.5234, 0.4835], ["In", 0.2284, 0.7406, 0.4791], ["In", 0.532, 0.0639, 0.4908], ["In", 0.7694, 0.2413, 0.4841], ["In", 0.5372, 0.5217, 0.4835], ["In", 0.7363, 0.74, 0.4916], ["Sb", 0.1335, 0.3735, 0.4491], ["Sb", 0.3615, 0.1481, 0.4498], ["Sb", 0.113, 0.9002, 0.4478], ["Sb", 0.381, 0.626, 0.4405], ["Sb", 0.632, 0.3702, 0.4377], ["Sb", 0.9017, 0.1122, 0.4427], ["Sb", 0.6231, 0.8878, 0.4474], ["Sb", 0.8699, 0.6398, 0.4374], ["In", 0.006, 0.2539, 0.3954], ["In", 0.258, 0.0091, 0.3967], ["In", 0.0069, 0.7634, 0.3938], ["In", 0.25, 0.4968, 0.3949], ["In", 0.4927, 0.2471, 0.3939], ["In", 0.7569, 0.0057, 0.3956], ["In", 0.5065, 0.7591, 0.3945], ["In", 0.7525, 0.5024, 0.3917], ["Sb", 0.125, 0.125, 0.3445], ["Sb", 0.375, 0.375, 0.3445], ["Sb", 0.125, 0.625, 0.3445], ["Sb", 0.375, 0.875, 0.3445], ["Sb", 0.625, 0.125, 0.3445], ["Sb", 0.875, 0.375, 0.3445], ["Sb", 0.625, 0.625, 0.3445], ["Sb", 0.875, 0.875, 0.3445], ["In", 0.0, 0.0, 0.2953], ["In", 0.25, 0.25, 0.2953], ["In", 0.0, 0.5, 0.2953], ["In", 0.25, 0.75, 0.2953], ["In", 0.5, 0.0, 0.2953], ["In", 0.75, 0.25, 0.2953], ["In", 0.5, 0.5, 0.2953], ["In", 0.75, 0.75, 0.2953], ["Sb", 0.125, 0.375, 0.2461], ["Sb", 0.375, 0.125, 0.2461], ["Sb", 0.125, 0.875, 0.2461], ["Sb", 0.375, 0.625, 0.2461], ["Sb", 0.625, 0.375, 0.2461], ["Sb", 0.875, 0.125, 0.2461], ["Sb", 0.625, 0.875, 0.2461], ["Sb", 0.875, 0.625, 0.2461], ["In", 0.0, 0.25, 0.1969], ["In", 0.25, 0.0, 0.1969], ["In", 0.0, 0.75, 0.1969], ["In", 0.25, 0.5, 0.1969], ["In", 0.5, 0.25, 0.1969], ["In", 0.75, 0.0, 0.1969], ["In", 0.5, 0.75, 0.1969], ["In", 0.75, 0.5, 0.1969], ["Sb", 0.125, 0.125, 0.1477], ["Sb", 0.375, 0.375, 0.1477], ["Sb", 0.125, 0.625, 0.1477], ["Sb", 0.375, 0.875, 0.1477], ["Sb", 0.625, 0.125, 0.1477], ["Sb", 0.875, 0.375, 0.1477], ["Sb", 0.625, 0.625, 0.1477], ["Sb", 0.875, 0.875, 0.1477], ["In", 0.9998, 0.0014, 0.0973], ["In", 0.2489, 0.2523, 0.0973], ["In", 0.9953, 0.5071, 0.1002], ["In", 0.2485, 0.7484, 0.0973], ["In", 0.4927, 0.0055, 0.0978], ["In", 0.7531, 0.2457, 0.1007], ["In", 0.5041, 0.4906, 0.0974], ["In", 0.7512, 0.7487, 0.099], ["Sb", 0.1263, 0.3915, 0.0534], ["Sb", 0.3601, 0.1157, 0.0451], ["Sb", 0.1287, 0.881, 0.0488], ["Sb", 0.3562, 0.5989, 0.0514], ["Sb", 0.6228, 0.3506, 0.0503], ["Sb", 0.8735, 0.1288, 0.0487], ["Sb", 0.6233, 0.8747, 0.053], ["Sb", 0.8707, 0.6232, 0.0494], ["In", 0.9899, 0.2782, 0.0076], ["In", 0.2703, 0.9644, 0.9908], ["In", 0.992, 0.7603, 0.005], ["In", 0.2213, 0.5096, 0.9885], ["In", 0.5191, 0.2, 0.0008], ["In", 0.7478, 0.9953, 0.0036], ["In", 0.4777, 0.7461, 0.0191], ["In", 0.764, 0.4684, 0.0069], ["O", 0.0729, 0.3584, 0.9572], ["O", 0.8784, 0.3398, 0.5858], ["O", 0.1156, 0.1281, 0.7332], ["O", 0.9301, 0.8103, 0.6179], ["O", 0.6911, 0.5638, 0.73], ["Ti", 0.6204, 0.8925, 0.5985], ["O", 0.3182, 0.9611, 0.5867], ["O", 0.3262, 0.1808, 0.9366], ["O", 0.7426, 0.0267, 0.9394], ["O", 0.1621, 0.4878, 0.7245], ["Ti", 0.2681, 0.469, 0.6837], ["O", 0.3391, 0.3281, 0.5489], ["O", 0.7303, 0.1014, 0.7373], ["Hf", 0.5991, 0.1898, 0.6174], ["Hf", 0.1293, 0.7281, 0.8149], ["Ti", 0.4739, 0.7313, 0.6234], ["Ti", 0.9471, 0.7177, 0.8744], ["O", 0.3328, 0.7863, 0.6297], ["Ti", 0.202, 0.4616, 0.78], ["Ti", 0.3641, 0.0847, 0.9006], ["O", 0.6546, 0.9541, 0.8712], ["O", 0.8957, 0.4888, 0.5254], ["Hf", 0.5823, 0.2544, 0.7949], ["Hf", 0.6694, 0.7929, 0.887], ["O", 0.367, 0.9727, 0.9359], ["Ti", 0.428, 0.9798, 0.6215], ["Ti", 0.3963, 0.2011, 0.5741], ["O", 0.0692, 0.4049, 0.7875], ["O", 0.3045, 0.4314, 0.6296], ["Ti", 0.4989, 0.8482, 0.7097], ["Ti", 0.8819, 0.883, 0.938], ["O", 0.9727, 0.8172, 0.6912], ["Ti", 0.2624, 0.8519, 0.673], ["O", 0.7034, 0.9246, 0.5561], ["O", 0.3555, 0.373, 0.7065], ["O", 0.7714, 0.5208, 0.8156], ["Hf", 0.186, 0.2613, 0.9414], ["O", 0.6111, 0.7283, 0.5989], ["Ti", 0.9319, 0.9855, 0.8482], ["O", 0.4245, 0.4859, 0.9418], ["O", 0.9698, 0.5886, 0.7376], ["O", 0.1517, 0.9612, 0.9387], ["O", 0.4653, 0.6018, 0.6024], ["O", 0.8399, 0.0856, 0.8591], ["Ti", 0.7144, 0.8026, 0.7767], ["O", 0.2876, 0.3524, 0.9762], ["Hf", 0.8213, 0.558, 0.7624], ["Hf", 0.181, 0.0457, 0.6026], ["O", 0.8754, 0.4216, 0.74], ["O", 0.0594, 0.8217, 0.7695], ["O", 0.7528, 0.8784, 0.6273], ["O", 0.0832, 0.5374, 0.5816], ["Hf", 0.4058, 0.4382, 0.5819], ["Ti", 0.5998, 0.6033, 0.5691], ["O", 0.4832, 0.8573, 0.5872], ["O", 0.1616, 0.5795, 0.8262], ["O", 0.0446, 0.0837, 0.584], ["Ti", 0.1735, 0.6222, 0.5564], ["Ti", 0.0654, 0.0691, 0.9287], ["Ti", 0.1727, 0.1015, 0.8416], ["O", 0.6509, 0.556, 0.9816], ["O", 0.8783, 0.8947, 0.9924], ["Ti", 0.3225, 0.6531, 0.7449], ["O", 0.1352, 0.1646, 0.8972], ["Ti", 0.343, 0.3088, 0.8457], ["O", 0.094, 0.1533, 0.9722], ["O", 0.5114, 0.2114, 0.741], ["Hf", 0.5544, 0.5677, 0.9396], ["O", 0.9594, 0.2148, 0.6329], ["O", 0.0257, 0.6373, 0.6644], ["O", 0.1132, 0.3256, 0.5741], ["O", 0.8962, 0.8662, 0.8716], ["O", 0.6134, 0.7745, 0.7369], ["Hf", 0.987, 0.2254, 0.5711], ["O", 0.0667, 0.0028, 0.868], ["O", 0.0367, 0.6121, 0.8977], ["Hf", 0.4089, 0.8173, 0.9316], ["O", 0.8804, 0.3823, 0.9808], ["O", 0.8088, 0.6815, 0.8768], ["O", 0.8216, 0.7539, 0.5439], ["Ti", 0.8109, 0.1329, 0.9092], ["O", 0.0672, 0.1805, 0.5174], ["O", 0.5138, 0.2953, 0.9505], ["O", 0.7066, 0.5264, 0.5809], ["O", 0.6241, 0.3161, 0.8461], ["Ti", 0.3889, 0.357, 0.9359], ["O", 0.189, 0.6855, 0.7582], ["O", 0.7692, 0.709, 0.6761], ["O", 0.7252, 0.9429, 0.7873], ["O", 0.2485, 0.7883, 0.9197], ["Ti", 0.8007, 0.4337, 0.5556], ["O", 0.8918, 0.9652, 0.5482], ["Hf", 0.1629, 0.483, 0.875], ["O", 0.4473, 0.3261, 0.8817], ["Hf", 0.0676, 0.9777, 0.7555], ["O", 0.048, 0.312, 0.7113], ["O", 0.7192, 0.1273, 0.5892], ["Ti", 0.5951, 0.0126, 0.9259], ["Ti", 0.8241, 0.0051, 0.7462], ["O", 0.1611, 0.8974, 0.6309], ["Ti", 0.838, 0.8254, 0.6688], ["O", 0.3202, 0.1559, 0.7242], ["O", 0.8126, 0.7139, 0.7687], ["O", 0.1452, 0.1192, 0.6569], ["O", 0.5706, 0.0175, 0.6093], ["O", 0.9098, 0.2259, 0.9203], ["O", 0.839, 0.4705, 0.9027], ["O", 0.7044, 0.2957, 0.634], ["Hf", 0.0041, 0.1753, 0.6898], ["O", 0.3232, 0.9899, 0.6652], ["O", 0.622, 0.6421, 0.5153], ["O", 0.7288, 0.3502, 0.5257], ["O", 0.3646, 0.808, 0.7125], ["O", 0.1116, 0.206, 0.8173], ["Ti", 0.2325, 0.8398, 0.5801], ["O", 0.6975, 0.2166, 0.9111], ["O", 0.2691, 0.9969, 0.8702], ["O", 0.4876, 0.3055, 0.5991], ["Hf", 0.7397, 0.5437, 0.8721], ["O", 0.1584, 0.0145, 0.7995], ["O", 0.5124, 0.8784, 0.6577], ["Ti", 0.1307, 0.684, 0.9281], ["Ti", 0.6077, 0.9756, 0.8206], ["O", 0.9381, 0.2291, 0.7701], ["O", 0.792, 0.8956, 0.7153], ["O", 0.0923, 0.7888, 0.8735], ["Ti", 0.1653, 0.438, 0.6007], ["Ti", 0.0541, 0.7548, 0.64], ["Ti", 0.3623, 0.2769, 0.7442], ["O", 0.9788, 0.6904, 0.8248], ["Ti", 0.0786, 0.276, 0.7712], ["O", 0.5952, 0.1079, 0.8073], ["O", 0.4273, 0.3045, 0.7989], ["O", 0.4868, 0.1397, 0.5438], ["O", 0.5286, 0.9755, 0.7291], ["Ti", 0.842, 0.3107, 0.6414], ["O", 0.2592, 0.3563, 0.9], ["O", 0.6296, 0.4499, 0.9053], ["O", 0.3244, 0.5911, 0.6929], ["Ti", 0.5976, 0.3136, 0.8982], ["O", 0.1493, 0.9308, 0.5539], ["O", 0.5777, 0.0643, 0.9765], ["Hf", 0.0115, 0.4639, 0.6979], ["O", 0.1271, 0.4462, 0.6537], ["O", 0.1169, 0.6615, 0.9808], ["O", 0.481, 0.696, 0.9573], ["O", 0.3242, 0.5335, 0.7696], ["O", 0.1631, 0.756, 0.6833], ["O", 0.0445, 0.3995, 0.8794], ["O", 0.9447, 0.0415, 0.7173], ["O", 0.8538, 0.2382, 0.694], ["O", 0.2523, 0.8175, 0.8333], ["O", 0.3072, 0.1739, 0.8516], ["O", 0.7055, 0.301, 0.7669], ["O", 0.4051, 0.7211, 0.7834], ["Ti", 0.6516, 0.6697, 0.7004], ["O", 0.6853, 0.1058, 0.505], ["O", 0.5032, 0.0884, 0.8955], ["Ti", 0.8318, 0.2896, 0.7452], ["O", 0.1215, 0.6271, 0.5054], ["O", 0.2686, 0.7429, 0.5418], ["O", 0.134, 0.7274, 0.5944], ["O", 0.2677, 0.5189, 0.5648], ["O", 0.5291, 0.6894, 0.6753], ["O", 0.2128, 0.5629, 0.9254], ["O", 0.9803, 0.7789, 0.9389], ["O", 0.7616, 0.82, 0.9316], ["O", 0.8707, 0.1652, 0.5379], ["O", 0.5585, 0.8753, 0.9279], ["O", 0.1847, 0.9462, 0.7156], ["O", 0.5964, 0.1363, 0.6724], ["O", 0.4357, 0.7714, 0.8738], ["O", 0.2575, 0.1527, 0.569], ["O", 0.6213, 0.646, 0.8938], ["Hf", 0.9415, 0.3735, 0.922], ["Hf", 0.053, 0.7136, 0.7239], ["Ti", 0.3943, 0.8098, 0.8247], ["O", 0.9322, 0.0225, 0.9273], ["O", 0.4814, 0.9191, 0.8149], ["Ti", 0.589, 0.1027, 0.7226], ["Ti", 0.229, 0.0751, 0.6994], ["O", 0.9306, 0.9845, 0.7921], ["O", 0.258, 0.4164, 0.8319], ["O", 0.2334, 0.3177, 0.7659], ["O", 0.3664, 0.8365, 0.9915], ["Ti", 0.1882, 0.8894, 0.8876], ["O", 0.8984, 0.4269, 0.6601], ["Ti", 0.7702, 0.0678, 0.5468], ["O", 0.4227, 0.1251, 0.6204], ["O", 0.5112, 0.4941, 0.5441], ["O", 0.6587, 0.7845, 0.8252], ["Ti", 0.8374, 0.8566, 0.5761]]}, "structure_after_r2scan": {"lattice_angstrom": [[13.113, 0.0, 0.0], [0.0, 13.113, 0.0], [0.0, 0.0, 33.303]], "sites_fractional": [["In", 0.0409, 0.0157, 0.5183], ["In", 0.2159, 0.2553, 0.5178], ["In", 0.0084, 0.5242, 0.4828], ["In", 0.2366, 0.7371, 0.4781], ["In", 0.5406, 0.0653, 0.4926], ["In", 0.7785, 0.2378, 0.4827], ["In", 0.5408, 0.5165, 0.4811], ["In", 0.7384, 0.7374, 0.489], ["Sb", 0.1338, 0.3732, 0.4488], ["Sb", 0.3671, 0.1452, 0.451], ["Sb", 0.1195, 0.8951, 0.4479], ["Sb", 0.3856, 0.6227, 0.439], ["Sb", 0.6364, 0.3645, 0.437], ["Sb", 0.9071, 0.1085, 0.4407], ["Sb", 0.6235, 0.8878, 0.4478], ["Sb", 0.873, 0.6367, 0.4361], ["In", 0.007, 0.2553, 0.3947], ["In", 0.2593, 0.009, 0.397], ["In", 0.0077, 0.7633, 0.3934], ["In", 0.2495, 0.4959, 0.3946], ["In", 0.493, 0.2472, 0.3936], ["In", 0.7564, 0.0056, 0.3955], ["In", 0.5081, 0.7605, 0.3942], ["In", 0.7521, 0.501, 0.3911], ["Sb", 0.125, 0.125, 0.3445], ["Sb", 0.375, 0.375, 0.3445], ["Sb", 0.125, 0.625, 0.3445], ["Sb", 0.375, 0.875, 0.3445], ["Sb", 0.625, 0.125, 0.3445], ["Sb", 0.875, 0.375, 0.3445], ["Sb", 0.625, 0.625, 0.3445], ["Sb", 0.875, 0.875, 0.3445], ["In", 0.0, 0.0, 0.2953], ["In", 0.25, 0.25, 0.2953], ["In", 0.0, 0.5, 0.2953], ["In", 0.25, 0.75, 0.2953], ["In", 0.5, 0.0, 0.2953], ["In", 0.75, 0.25, 0.2953], ["In", 0.5, 0.5, 0.2953], ["In", 0.75, 0.75, 0.2953], ["Sb", 0.125, 0.375, 0.2461], ["Sb", 0.375, 0.125, 0.2461], ["Sb", 0.125, 0.875, 0.2461], ["Sb", 0.375, 0.625, 0.2461], ["Sb", 0.625, 0.375, 0.2461], ["Sb", 0.875, 0.125, 0.2461], ["Sb", 0.625, 0.875, 0.2461], ["Sb", 0.875, 0.625, 0.2461], ["In", 0.0, 0.25, 0.1969], ["In", 0.25, 0.0, 0.1969], ["In", 0.0, 0.75, 0.1969], ["In", 0.25, 0.5, 0.1969], ["In", 0.5, 0.25, 0.1969], ["In", 0.75, 0.0, 0.1969], ["In", 0.5, 0.75, 0.1969], ["In", 0.75, 0.5, 0.1969], ["Sb", 0.125, 0.125, 0.1477], ["Sb", 0.375, 0.375, 0.1477], ["Sb", 0.125, 0.625, 0.1477], ["Sb", 0.375, 0.875, 0.1477], ["Sb", 0.625, 0.125, 0.1477], ["Sb", 0.875, 0.375, 0.1477], ["Sb", 0.625, 0.625, 0.1477], ["Sb", 0.875, 0.875, 0.1477], ["In", 0.0054, 0.9961, 0.0964], ["In", 0.2516, 0.2482, 0.0995], ["In", 0.9938, 0.5086, 0.1007], ["In", 0.2516, 0.7445, 0.0958], ["In", 0.4986, 0.001, 0.0982], ["In", 0.7547, 0.2424, 0.1003], ["In", 0.5016, 0.4937, 0.0969], ["In", 0.7533, 0.7464, 0.0986], ["Sb", 0.122, 0.3812, 0.0564], ["Sb", 0.3683, 0.1202, 0.0472], ["Sb", 0.129, 0.8726, 0.0439], ["Sb", 0.3545, 0.5934, 0.0472], ["Sb", 0.6272, 0.3557, 0.0503], ["Sb", 0.8742, 0.1212, 0.0482], ["Sb", 0.6276, 0.8721, 0.0507], ["Sb", 0.8728, 0.6206, 0.047], ["In", 0.9909, 0.2705, 0.0076], ["In", 0.2873, 0.9657, 0.9965], ["In", 0.99, 0.7529, 0.9985], ["In", 0.2004, 0.4873, 0.9893], ["In", 0.5156, 0.2178, 0.001], ["In", 0.761, 0.9823, 0.0012], ["In", 0.4893, 0.7356, 0.0173], ["In", 0.7727, 0.4614, 0.0046], ["O", 0.0816, 0.3673, 0.9562], ["O", 0.8921, 0.3366, 0.5825], ["O", 0.1215, 0.1233, 0.7292], ["O", 0.9362, 0.7967, 0.6146], ["O", 0.6965, 0.5592, 0.7282], ["Ti", 0.629, 0.8855, 0.5957], ["O", 0.3289, 0.9569, 0.5838], ["O", 0.315, 0.166, 0.9387], ["O", 0.7281, 0.0261, 0.9402], ["O", 0.1657, 0.4928, 0.7213], ["Ti", 0.2729, 0.4665, 0.681], ["O", 0.3478, 0.3245, 0.5464], ["O", 0.7312, 0.0943, 0.7325], ["Hf", 0.6075, 0.185, 0.6108], ["Hf", 0.1508, 0.7341, 0.8116], ["Ti", 0.4837, 0.7233, 0.6215], ["Ti", 0.9694, 0.7179, 0.8706], ["O", 0.3417, 0.7839, 0.628], ["Ti", 0.2053, 0.4736, 0.7781], ["Ti", 0.3447, 0.0824, 0.8979], ["O", 0.6357, 0.955, 0.8678], ["O", 0.8985, 0.491, 0.5243], ["Hf", 0.585, 0.255, 0.7911], ["Hf", 0.6284, 0.7999, 0.8866], ["O", 0.3272, 0.9552, 0.9316], ["Ti", 0.4359, 0.9712, 0.6198], ["Ti", 0.4055, 0.1995, 0.5731], ["O", 0.0726, 0.4107, 0.7831], ["O", 0.3089, 0.431, 0.6268], ["Ti", 0.5025, 0.8535, 0.7096], ["Ti", 0.8774, 0.8689, 0.9292], ["O", 0.9805, 0.8036, 0.6879], ["Ti", 0.2681, 0.8475, 0.6704], ["O", 0.71, 0.9178, 0.5528], ["O", 0.3601, 0.3704, 0.7023], ["O", 0.7786, 0.5172, 0.8129], ["Hf", 0.1881, 0.2589, 0.9401], ["O", 0.6168, 0.7222, 0.5954], ["Ti", 0.9179, 0.9833, 0.8412], ["O", 0.4316, 0.4943, 0.9358], ["O", 0.9721, 0.5902, 0.7345], ["O", 0.1129, 0.9677, 0.933], ["O", 0.4703, 0.597, 0.5984], ["O", 0.8141, 0.0704, 0.855], ["Ti", 0.7068, 0.7933, 0.778], ["O", 0.2935, 0.3513, 0.9738], ["Hf", 0.8266, 0.5568, 0.7599], ["Hf", 0.1922, 0.0431, 0.5993], ["O", 0.8804, 0.4215, 0.7364], ["O", 0.076, 0.8201, 0.7654], ["O", 0.7611, 0.8687, 0.623], ["O", 0.0891, 0.5329, 0.5788], ["Hf", 0.412, 0.4355, 0.5798], ["Ti", 0.6057, 0.5969, 0.5657], ["O", 0.4907, 0.8519, 0.586], ["O", 0.1753, 0.5776, 0.8212], ["O", 0.0557, 0.0792, 0.5806], ["Ti", 0.1805, 0.6183, 0.5545], ["Ti", 0.0367, 0.0852, 0.9227], ["Ti", 0.1584, 0.1048, 0.8392], ["O", 0.6605, 0.5499, 0.9786], ["O", 0.8736, 0.8744, 0.9848], ["Ti", 0.3385, 0.6463, 0.7412], ["O", 0.1322, 0.1701, 0.8955], ["Ti", 0.3417, 0.304, 0.8429], ["O", 0.0757, 0.1625, 0.9682], ["O", 0.5175, 0.2178, 0.7364], ["Hf", 0.5683, 0.5653, 0.9357], ["O", 0.9666, 0.2087, 0.6297], ["O", 0.0323, 0.62, 0.6616], ["O", 0.1237, 0.3205, 0.5711], ["O", 0.9083, 0.8603, 0.8669], ["O", 0.6167, 0.7756, 0.733], ["Hf", 0.9973, 0.2207, 0.5681], ["O", 0.0324, 0.041, 0.8616], ["O", 0.0707, 0.6138, 0.89], ["Hf", 0.4075, 0.8137, 0.9324], ["O", 0.8833, 0.3666, 0.9774], ["O", 0.8534, 0.6499, 0.8773], ["O", 0.8269, 0.7468, 0.5405], ["Ti", 0.8008, 0.1194, 0.9057], ["O", 0.077, 0.1763, 0.514], ["O", 0.5098, 0.3002, 0.9476], ["O", 0.7123, 0.5221, 0.579], ["O", 0.6208, 0.3167, 0.8429], ["Ti", 0.3893, 0.3682, 0.9323], ["O", 0.2048, 0.6808, 0.7549], ["O", 0.7757, 0.7009, 0.6734], ["O", 0.7244, 0.9334, 0.7836], ["O", 0.2519, 0.7718, 0.9236], ["Ti", 0.8082, 0.4301, 0.5547], ["O", 0.9004, 0.9572, 0.5453], ["Hf", 0.1659, 0.4805, 0.8723], ["O", 0.4461, 0.3266, 0.8788], ["Hf", 0.0702, 0.9762, 0.7511], ["O", 0.0544, 0.3111, 0.7074], ["O", 0.7298, 0.1155, 0.5869], ["Ti", 0.5831, 0.0288, 0.9265], ["Ti", 0.8265, 0.999, 0.74], ["O", 0.174, 0.8971, 0.6284], ["Ti", 0.8458, 0.8154, 0.6646], ["O", 0.3259, 0.1538, 0.7218], ["O", 0.8102, 0.7128, 0.7682], ["O", 0.1567, 0.1167, 0.6533], ["O", 0.5773, 0.0099, 0.6078], ["O", 0.9133, 0.2073, 0.9135], ["O", 0.8409, 0.4434, 0.8996], ["O", 0.7146, 0.2913, 0.6268], ["Hf", 0.0101, 0.1734, 0.6868], ["O", 0.3337, 0.9841, 0.6636], ["O", 0.6266, 0.6362, 0.5121], ["O", 0.7384, 0.3448, 0.5248], ["O", 0.3705, 0.8046, 0.7107], ["O", 0.1188, 0.2144, 0.8131], ["Ti", 0.2409, 0.8359, 0.5785], ["O", 0.6839, 0.2012, 0.9071], ["O", 0.2474, 0.9957, 0.8673], ["O", 0.4909, 0.3041, 0.5987], ["Hf", 0.7557, 0.5378, 0.8702], ["O", 0.1477, 0.0139, 0.798], ["O", 0.5229, 0.8657, 0.657], ["Ti", 0.1513, 0.6647, 0.9301], ["Ti", 0.6089, 0.9774, 0.8158], ["O", 0.9467, 0.2274, 0.7659], ["O", 0.7979, 0.8948, 0.7071], ["O", 0.1154, 0.8104, 0.8665], ["Ti", 0.1716, 0.4336, 0.5982], ["Ti", 0.0579, 0.738, 0.6381], ["Ti", 0.3631, 0.2765, 0.7414], ["O", 0.0025, 0.6936, 0.8203], ["Ti", 0.0867, 0.2834, 0.7664], ["O", 0.5956, 0.1096, 0.8029], ["O", 0.426, 0.2975, 0.7966], ["O", 0.5135, 0.1467, 0.5469], ["O", 0.5282, 0.9839, 0.7242], ["Ti", 0.8505, 0.3061, 0.6376], ["O", 0.2604, 0.3517, 0.8978], ["O", 0.6359, 0.4442, 0.9031], ["O", 0.3336, 0.5885, 0.6895], ["Ti", 0.5951, 0.312, 0.8949], ["O", 0.1608, 0.9266, 0.5514], ["O", 0.5557, 0.0799, 0.9742], ["Hf", 0.0152, 0.4656, 0.6942], ["O", 0.1336, 0.4396, 0.6512], ["O", 0.1117, 0.638, 0.9805], ["O", 0.4982, 0.6983, 0.9536], ["O", 0.3345, 0.5246, 0.7653], ["O", 0.1682, 0.7477, 0.6789], ["O", 0.0486, 0.3965, 0.877], ["O", 0.9485, 0.0394, 0.7127], ["O", 0.8603, 0.2359, 0.6908], ["O", 0.29, 0.7991, 0.8245], ["O", 0.3021, 0.1704, 0.8511], ["O", 0.7136, 0.2929, 0.7647], ["O", 0.4362, 0.7034, 0.7774], ["Ti", 0.6573, 0.6653, 0.6984], ["O", 0.6969, 0.0998, 0.502], ["O", 0.4805, 0.0835, 0.8932], ["Ti", 0.8401, 0.2889, 0.7421], ["O", 0.1276, 0.6257, 0.5035], ["O", 0.2765, 0.7383, 0.5401], ["O", 0.1438, 0.7227, 0.5933], ["O", 0.2739, 0.515, 0.5614], ["O", 0.5406, 0.6686, 0.6705], ["O", 0.2246, 0.5461, 0.9258], ["O", 0.9834, 0.7693, 0.933], ["O", 0.7532, 0.8177, 0.9193], ["O", 0.8807, 0.1591, 0.5357], ["O", 0.5451, 0.8923, 0.9309], ["O", 0.1895, 0.9426, 0.7123], ["O", 0.6024, 0.1402, 0.6669], ["O", 0.4659, 0.7745, 0.8743], ["O", 0.2693, 0.1476, 0.5645], ["O", 0.6425, 0.641, 0.8913], ["Hf", 0.9476, 0.3574, 0.9192], ["Hf", 0.0658, 0.7082, 0.7228], ["Ti", 0.4237, 0.7909, 0.8193], ["O", 0.9106, 0.014, 0.9239], ["O", 0.4908, 0.9093, 0.8044], ["Ti", 0.5924, 0.1084, 0.7172], ["Ti", 0.2356, 0.0716, 0.6965], ["O", 0.9271, 0.9764, 0.7855], ["O", 0.2578, 0.4113, 0.8285], ["O", 0.2357, 0.3194, 0.7607], ["O", 0.385, 0.8397, 0.9919], ["Ti", 0.1916, 0.8961, 0.8981], ["O", 0.903, 0.4236, 0.6565], ["Ti", 0.7813, 0.0599, 0.544], ["O", 0.427, 0.1186, 0.6176], ["O", 0.519, 0.4861, 0.5414], ["O", 0.6503, 0.7752, 0.8263], ["Ti", 0.8451, 0.848, 0.5729]]}, "definitions": "The barrier for holes is the channel's valence edge less the insulator's, and that for electrons is the insulator's conduction edge less the channel's. By our own rule, the glass's valence edge passes over one filled level for every 20 anions, which in oxides usually puts it 0.2 to 0.7 eV under the highest, and with nitrogen can put it further. Its conduction edge passes over up to as many empty levels that are spread over fewer than ten atoms.", "notes_on_the_results": {"caveats": ["The channel has next to no gap in this calculation, and any that the real one has would lower the barrier for electrons."]}, "run_times": ["r²SCAN and HSE06 on the channel's crystal in our DFT code (8 atoms): 59 s on 16 vCPUs (AMD EPYC).", "melt, quench and vibrations of the glass with PET-MAD, 6 runs (102 atoms): 1,561 to 2,541 s each on 4 vCPUs (AMD EPYC).", "r²SCAN relaxation of the glass in our DFT code, 6 runs (102 atoms): 176 to 588 s each on 16 vCPUs (AMD EPYC).", "levels of the glass in our DFT code, once with HSE06 and twice with dielectric-dependent PBE0, 6 runs (102 atoms): 340 to 670 s each on 16 vCPUs (AMD EPYC).", "melt and quench of the insulator on the channel with PET-MAD, 10 runs (280 atoms): 1,300 to 1,727 s each on 16 vCPUs (AMD EPYC, Intel Xeon).", "r²SCAN relaxation of the stack in our DFT code, 10 runs (280 atoms): 695 to 1,142 s each on 16 vCPUs (AMD EPYC, Intel Xeon)."]}